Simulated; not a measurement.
{"formula": "Ti2Co4GaGe", "space_group": "R-3m", "property": "magnetic ground state among collinear orders", "method": {"name": "r²SCAN", "program": "dft", "known_error": "On metals of V to Ni other than oxides and halides in our tests, it told rightly whether a magnet has a net moment or is an antiferromagnet in 82 of 96, made strong magnets' net moments 14% too large on average, and gave moments to 13 of 22 that have no magnetic order. Its competing phases and elements may have used any of our builds. Put on one zero, their energies agreed within 0.13 meV per atom in nine of ten, but about one magnetic run in fifty ended in another state."}, "notes": ["The moments are spins alone, and a site's is that within a sphere whose radius is about 0.4 of its atom's shortest bond.", "A label such as Co1 counts that element's sites, in the structure's order.", "The polarisation is averaged over about 0.1 eV.", "r²SCAN puts the magnetic metals Cr, Fe and Co too low in energy beside many of their compounds, so one that has been made can seem unstable, most of all where that element is among its competing phases.", "r²SCAN can give a metal moments that are too large, or that the real one lacks, and can choose the wrong order."], "caution": "Some of these results are doubtful; see the notes after them.", "values": {"magnetic_order": "ferromagnetic", "kind_of_order_is_decided_in_this_method": true, "net_moment_μB_per_formula_unit": 3.0, "magnetisation_T": 0.36, "site_moments_μB": {"Ti": -0.27, "Co1": 1.03, "Co2": 1.02}, "spin_polarisation_at_fermi_level_percent": 100, "whole_band_gap_of_the_insulating_spin_eV": 1.13, "list_of_orders": [{"order": "parallel spins", "energy_meV_per_magnetic_atom": 0}, {"order": "spins opposed in none of the Co1–Co1 pairs at 2.88 Å, none of the Co1–Co2 pairs at 2.90 Å and all of the Co2–Co2 pairs at 2.92 Å", "energy_meV_per_magnetic_atom": 31}, {"order": "spins opposed in all of the Co1–Co1 pairs at 2.88 Å, none of the Co1–Co2 pairs at 2.90 Å and none of the Co2–Co2 pairs at 2.92 Å", "energy_meV_per_magnetic_atom": 49}]}, "structure": {"cell": {"a": 4.1, "c": 20.082}, "sites": [["Ti", "6c", 0, 0, 0.2507], ["Co", "6c", 0, 0, 0.1258], ["Co", "6c", 0, 0, 0.3759], ["Ga", "3a", 0, 0, 0], ["Ge", "3b", 0, 0, 0.5]], "relaxed_in": "r²SCAN", "starting_structure": "a guess, made by putting other elements into another crystal's structure, and relaxing or resizing it with learned potentials"}, "ground_state": {"method": "r²SCAN", "program": "dft", "energy_above_hull_meV_per_atom": 4}, "notes_on_the_results": {"notes": ["By their coarse meshes of k-points, the list's energies can be several meV off.", "The opposed moments on Ti are too small to count in the order's name, and over 0.5 μB they would make it ferrimagnetic.", "This is the lowest state found from 17 collinear starts. The list's distances and energies, per Co, are from rougher runs with fewer k-points, on the structure relaxed from parallel spins. With the two compared states relaxed and with the full k-points, the best other state of short period (spins opposed in 1/3 of the Co1–Co1 pairs at 2.88 Å, 1/3 of Co1–Co2 at 2.90 Å and 1/3 of Co2–Co2 at 2.92 Å) lies 48 meV per Co higher. An order that turns over less often, as with two layers up and two down, or unevenly, as with one spin in four, lies closer to parallel spins, at +28 meV per Co with the full k-points, but isn't counted as the best other state. The list leaves out further states, from +58 up.", "It is a half-metal, with its gap in the minority spin."]}}